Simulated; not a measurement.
{"formula": "MgMn2(PO4)2", "space_group": "C2", "property": "magnetic ground state among collinear orders", "method": {"name": "r²SCAN+U (U = 1.7 eV on Mn)", "program": "dft", "known_error": "On oxides and halides with a U in our tests, it told rightly whether a magnet has a net moment or is an antiferromagnet in 158 of 184, missed measured ordered moments by 0.3 μB on average, and gave an order to 10 of 11 that really have none. Its competing phases and elements may have used any of our builds. Put on one zero, their energies agreed within 0.13 meV per atom in nine of ten, but about one magnetic run in fifty ended in another state."}, "notes": ["The moments are spins alone, and a site's is that within a sphere whose radius is about 0.4 of its atom's shortest bond.", "A label such as Mn1 counts that element's sites, in the structure's order.", "In our tests on oxides of divalent Mn or Ni, the gap in r²SCAN with a U was mostly too narrow, by up to 1.8 eV."], "caution": "Some of these results are doubtful; see the notes after them.", "values": {"magnetic_order": "ferrimagnetic", "kind_of_order_is_decided_in_this_method": true, "net_moment_μB_per_formula_unit": 0.0, "site_moments_μB": {"Mn1": 4.09, "Mn2": -4.27}, "list_of_orders": [{"order": "the ground state's order (spins opposed in all of the Mn1–Mn2 pairs at 3.83 Å, all at 4.04 Å and none of the Mn1–Mn1 pairs at 5.47 Å)", "energy_meV_per_magnetic_atom": -11.1}, {"order": "spins opposed in all of the Mn1–Mn2 pairs at 3.83 Å, half at 4.04 Å and half of the Mn1–Mn1 pairs at 5.47 Å", "energy_meV_per_magnetic_atom": -9.3}, {"order": "spins opposed in half of the Mn1–Mn2 pairs at 3.83 Å, all at 4.04 Å and half of the Mn1–Mn1 pairs at 5.47 Å", "energy_meV_per_magnetic_atom": -8.5}, {"order": "parallel spins", "energy_meV_per_magnetic_atom": 0}]}, "structure": {"cell": {"a": 5.705, "b": 9.326, "c": 6.318, "beta": 116.5}, "sites": [["Mg", "2a", 0, 0, 0], ["Mn", "2a", 0, 0.3739, 0], ["Mn", "2b", 0, 0.644, 0.5], ["P", "2a", 0, 0.703, 0], ["P", "2b", 0, 0.9568, 0.5], ["O", "4c", 0.0958, 0.5965, 0.8635], ["O", "4c", 0.0985, 0.049, 0.3537], ["O", "4c", 0.2105, 0.8528, 0.6684], ["O", "4c", 0.2269, 0.8047, 0.1435]], "relaxed_in": "r²SCAN+U (U = 1.7 eV on Mn)", "starting_structure": "a calculated one from the Materials Project"}, "ground_state": {"method": "r²SCAN+U", "program": "dft", "energy_above_hull_meV_per_atom": 78}, "notes_on_the_results": {"notes": ["By their coarse meshes of k-points, the list's energies can be several meV off.", "Another structure of this formula, one from the Materials Project in space group P-1, lies 45 meV per atom below the crystal.", "Spins are opposed in all of the Mn1–Mn2 pairs at 3.83 Å and in all at 4.04 Å.", "This is the lowest state found from ten collinear starts. The list's distances and energies, per Mn, are from rougher runs with fewer k-points, on the structure relaxed from parallel spins. With the full k-points, and relaxed only where that promised a gain, this state lies 11.1 meV per Mn below parallel spins. Relaxing this order promised next to no gain, so its structure is the one to which the parallel start relaxed. In rougher runs, whose k-points may differ, another magnetic order lies only 2.6 meV per Mn above the one that is given, and has a gap in r²SCAN+U that is about 0.3 eV wider. The list leaves out further states, from −8.0 up."]}}